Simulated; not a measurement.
{"material": "amorphous SiZrO₄ on GaN", "family": "amorphous insulators on GaN and silicon carbide", "design": {"channel": "GaN", "host": "Zr", "guest": "Si", "share": 0.5, "nitrogen": 0}, "what": "one periodic stack of amorphous SiZrO₄ and GaN(0001), with two interfaces", "formula": "Ga120Zr19H18N120O85Si19", "method": "Quenched from the melt with the learned potential PET-MAD, and partly relaxed in r²SCAN with the channel's inner planes held. The barriers use this stack's line-up, HSE06 edges for the channel, and dielectric-dependent PBE0 edges for the vibrating glass. The channel is two mirrored halves, whose backs are capped with hydrogen and face each other across a gap.", "check_against_measurements": {"summary": "Barriers for holes were compared with 18 photoemission values from three groups, mostly of simple oxides on GaN. A change of insulator within one group's values was 0.63 eV off, against 1.03 eV for predicting no change, but among the metal oxides alone it was hardly better than predicting no change. Barriers for electrons failed the same check (1.6 eV off, no better than no change), and oxynitrides, the interface's own dipole and the other properties are unchecked.", "properties": {"barrier for holes": {"bar": "missed, with an error in a change of 0.63 eV, where 0.5 was allowed and predicting no change gives 1.03", "least_change_taken_as_resolved": "0.65 eV"}}, "failed": {"barrier for electrons": "an error in a change of 1.63 eV, against a bar of 0.50 and 1.60 for predicting no change"}}, "known_limit": "Against 12 measured cases on GaN and SiC, ten of this method's conduction edges were within about 0.8 eV, as often high as low. MgO's was about 3 eV too low, and that of an oxide of Al and Ti 1.5 eV too high. So a change in the barrier for electrons between insulators was no better than predicting none.", "caveats": ["By our own rule, a cell is partly crystallised if its cations' strongest Bragg peak is over half a perfect crystal's. Glassy ones have 0.15 to 0.4 of it, and some lie between.", "The hybrid's gaps of these glasses can miss those of real films by about 2 eV either way. Silica's is 9.9 eV against a measured 8.9 (Afanas'ev and Stesmans, 2000), and MgO's barriers on GaN are 2.3 eV for holes and 0.1 for electrons, against a measured 1.2 and 2.8 (Supardan and colleagues, 2019)."], "against_photoemission": "This very pair wasn't compared. In the check's SiO₂ on GaN, the barrier for holes is within 0.1 eV of the median of 2 series of measurements (whose values span 1.2 eV). In the check's ZrO₂ on GaN, the insulator's conduction edge over the channel's valence edge is 0.32 eV below one group's measured value, and the barrier for holes is 0.75 eV above one group's measured value. This design may miss by another amount.", "quench_ps": 13.8, "partly_crystallised": false, "strongest_bragg_peak_of_the_cations": 0.269, "barriers_ev": {"electrons": 2.747, "holes": 1.406}, "r2scan_gap_at_one_k_point_ev": 2.324, "largest_force_left_ev_angstrom": 0.081, "structure_from_learned_potential": {"lattice_angstrom": [[9.567, 5.524, 0.0], [-9.567, 5.524, 0.0], [0.0, 0.0, 47.161]], "sites_fractional": [["Ga", 0.0057, 0.4982, 0.5939], ["Ga", 0.1671, 0.8331, 0.5955], ["Ga", 0.0017, 0.0097, 0.5949], ["Ga", 0.1726, 0.3374, 0.5939], ["Ga", 0.3374, 0.6726, 0.5945], ["Ga", 0.339, 0.1745, 0.5969], ["Ga", 0.5029, 0.5047, 0.5952], ["Ga", 0.6706, 0.8371, 0.5923], ["Ga", 0.5061, 0.0053, 0.5961], ["Ga", 0.6703, 0.3357, 0.5964], ["Ga", 0.8388, 0.6747, 0.5939], ["Ga", 0.8315, 0.1667, 0.5918], ["N", 0.1695, 0.6696, 0.5808], ["N", 0.3353, 0.0034, 0.5839], ["N", 0.1727, 0.1711, 0.5813], ["N", 0.3366, 0.505, 0.5812], ["N", 0.5028, 0.8384, 0.581], ["N", 0.5059, 0.3392, 0.582], ["N", 0.6685, 0.6669, 0.5809], ["N", 0.8341, 0.0026, 0.5794], ["N", 0.6674, 0.1708, 0.5799], ["N", 0.8388, 0.5042, 0.5827], ["N", 0.0067, 0.8435, 0.5812], ["N", 0.0032, 0.3304, 0.5801], ["Ga", 0.1672, 0.6673, 0.5398], ["Ga", 0.3337, 0.0008, 0.5411], ["Ga", 0.1677, 0.1669, 0.5401], ["Ga", 0.3339, 0.5007, 0.5398], ["Ga", 0.5001, 0.8345, 0.5398], ["Ga", 0.5009, 0.3339, 0.5405], ["Ga", 0.6665, 0.6659, 0.5396], ["Ga", 0.8337, 0.0003, 0.5389], ["Ga", 0.6661, 0.1671, 0.5395], ["Ga", 0.8336, 0.4999, 0.5405], ["Ga", 0.0015, 0.8352, 0.54], ["Ga", 0.0007, 0.3328, 0.5392], ["N", 0.0, 0.5, 0.5263], ["N", 0.1667, 0.8333, 0.5263], ["N", 0.0, 0.0, 0.5263], ["N", 0.1667, 0.3333, 0.5263], ["N", 0.3333, 0.6667, 0.5263], ["N", 0.3333, 0.1667, 0.5263], ["N", 0.5, 0.5, 0.5263], ["N", 0.6667, 0.8333, 0.5263], ["N", 0.5, 0.0, 0.5263], ["N", 0.6667, 0.3333, 0.5263], ["N", 0.8333, 0.6667, 0.5263], ["N", 0.8333, 0.1667, 0.5263], ["Ga", 0.0, 0.5, 0.4848], ["Ga", 0.1667, 0.8333, 0.4848], ["Ga", 0.0, 0.0, 0.4848], ["Ga", 0.1667, 0.3333, 0.4848], ["Ga", 0.3333, 0.6667, 0.4848], ["Ga", 0.3333, 0.1667, 0.4848], ["Ga", 0.5, 0.5, 0.4848], ["Ga", 0.6667, 0.8333, 0.4848], ["Ga", 0.5, 0.0, 0.4848], ["Ga", 0.6667, 0.3333, 0.4848], ["Ga", 0.8333, 0.6667, 0.4848], ["Ga", 0.8333, 0.1667, 0.4848], ["N", 0.1667, 0.6667, 0.4712], ["N", 0.3333, 1.0, 0.4712], ["N", 0.1667, 0.1667, 0.4712], ["N", 0.3333, 0.5, 0.4712], ["N", 0.5, 0.8333, 0.4712], ["N", 0.5, 0.3333, 0.4712], ["N", 0.6667, 0.6667, 0.4712], ["N", 0.8333, 1.0, 0.4712], ["N", 0.6667, 0.1667, 0.4712], ["N", 0.8333, 0.5, 0.4712], ["N", 0.0, 0.8333, 0.4712], ["N", 1.0, 0.3333, 0.4712], ["Ga", 0.1667, 0.6667, 0.4297], ["Ga", 0.3333, 1.0, 0.4297], ["Ga", 0.1667, 0.1667, 0.4297], ["Ga", 0.3333, 0.5, 0.4297], ["Ga", 0.5, 0.8333, 0.4297], ["Ga", 0.5, 0.3333, 0.4297], ["Ga", 0.6667, 0.6667, 0.4297], ["Ga", 0.8333, 1.0, 0.4297], ["Ga", 0.6667, 0.1667, 0.4297], ["Ga", 0.8333, 0.5, 0.4297], ["Ga", 0.0, 0.8333, 0.4297], ["Ga", 1.0, 0.3333, 0.4297], ["N", 0.0, 0.5, 0.4161], ["N", 0.1667, 0.8333, 0.4161], ["N", 0.0, 0.0, 0.4161], ["N", 0.1667, 0.3333, 0.4161], ["N", 0.3333, 0.6667, 0.4161], ["N", 0.3333, 0.1667, 0.4161], ["N", 0.5, 0.5, 0.4161], ["N", 0.6667, 0.8333, 0.4161], ["N", 0.5, 0.0, 0.4161], ["N", 0.6667, 0.3333, 0.4161], ["N", 0.8333, 0.6667, 0.4161], ["N", 0.8333, 0.1667, 0.4161], ["Ga", 0.0, 0.5, 0.3746], ["Ga", 0.1667, 0.8333, 0.3746], ["Ga", 0.0, 0.0, 0.3746], ["Ga", 0.1667, 0.3333, 0.3746], ["Ga", 0.3333, 0.6667, 0.3746], ["Ga", 0.3333, 0.1667, 0.3746], ["Ga", 0.5, 0.5, 0.3746], ["Ga", 0.6667, 0.8333, 0.3746], ["Ga", 0.5, 0.0, 0.3746], ["Ga", 0.6667, 0.3333, 0.3746], ["Ga", 0.8333, 0.6667, 0.3746], ["Ga", 0.8333, 0.1667, 0.3746], ["N", 0.1667, 0.6667, 0.3611], ["N", 0.3333, 1.0, 0.3611], ["N", 0.1667, 0.1667, 0.3611], ["N", 0.3333, 0.5, 0.3611], ["N", 0.5, 0.8333, 0.3611], ["N", 0.5, 0.3333, 0.3611], ["N", 0.6667, 0.6667, 0.3611], ["N", 0.8333, 1.0, 0.3611], ["N", 0.6667, 0.1667, 0.3611], ["N", 0.8333, 0.5, 0.3611], ["N", 0.0, 0.8333, 0.3611], ["N", 1.0, 0.3333, 0.3611], ["H", 0.3333, 1.0, 0.3394], ["H", 0.1667, 0.1667, 0.3394], ["H", 0.3333, 0.5, 0.3394], ["H", 0.5, 0.8333, 0.3394], ["H", 0.6667, 0.6667, 0.3394], ["H", 0.6667, 0.1667, 0.3394], ["H", 0.8333, 0.5, 0.3394], ["H", 0.0, 0.8333, 0.3394], ["H", 1.0, 0.3333, 0.3394], ["Ga", 0.9944, 0.492, 0.999], ["Ga", 0.1593, 0.8242, 0.0073], ["Ga", 0.9911, 0.9923, 0.9972], ["Ga", 0.1633, 0.3346, 0.9988], ["Ga", 0.3361, 0.6668, 0.0017], ["Ga", 0.3397, 0.1593, 0.001], ["Ga", 0.4952, 0.4947, 0.9969], ["Ga", 0.6661, 0.8293, 0.0013], ["Ga", 0.4934, 0.0065, 0.0011], ["Ga", 0.666, 0.3351, 0.9996], ["Ga", 0.8285, 0.6602, 0.9995], ["Ga", 0.8257, 0.1637, 0.9985], ["N", 0.1641, 0.6593, 0.0132], ["N", 0.3218, 0.9887, 0.0169], ["N", 0.166, 0.1615, 0.0094], ["N", 0.3337, 0.4988, 0.0137], ["N", 0.4997, 0.8397, 0.0135], ["N", 0.4972, 0.3318, 0.0133], ["N", 0.6632, 0.6581, 0.0135], ["N", 0.8312, 0.9997, 0.0131], ["N", 0.6626, 0.1676, 0.0138], ["N", 0.8335, 0.4999, 0.0146], ["N", 0.9944, 0.8286, 0.0132], ["N", 0.9928, 0.3268, 0.0136], ["Ga", 0.166, 0.6636, 0.0557], ["Ga", 0.3334, 0.9999, 0.0573], ["Ga", 0.1663, 0.1661, 0.0536], ["Ga", 0.3342, 0.4992, 0.0548], ["Ga", 0.5004, 0.8348, 0.0551], ["Ga", 0.5007, 0.3346, 0.0546], ["Ga", 0.6657, 0.6642, 0.0547], ["Ga", 0.8331, 0.0008, 0.0545], ["Ga", 0.6672, 0.1677, 0.0549], ["Ga", 0.8334, 0.5001, 0.0551], ["Ga", 0.9972, 0.8328, 0.0555], ["Ga", 0.9985, 0.3323, 0.0546], ["N", 0.0, 0.5, 0.0686], ["N", 0.1667, 0.8333, 0.0686], ["N", 0.0, 0.0, 0.0686], ["N", 0.1667, 0.3333, 0.0686], ["N", 0.3333, 0.6667, 0.0686], ["N", 0.3333, 0.1667, 0.0686], ["N", 0.5, 0.5, 0.0686], ["N", 0.6667, 0.8333, 0.0686], ["N", 0.5, 0.0, 0.0686], ["N", 0.6667, 0.3333, 0.0686], ["N", 0.8333, 0.6667, 0.0686], ["N", 0.8333, 0.1667, 0.0686], ["Ga", 0.0, 0.5, 0.1101], ["Ga", 0.1667, 0.8333, 0.1101], ["Ga", 0.0, 0.0, 0.1101], ["Ga", 0.1667, 0.3333, 0.1101], ["Ga", 0.3333, 0.6667, 0.1101], ["Ga", 0.3333, 0.1667, 0.1101], ["Ga", 0.5, 0.5, 0.1101], ["Ga", 0.6667, 0.8333, 0.1101], ["Ga", 0.5, 0.0, 0.1101], ["Ga", 0.6667, 0.3333, 0.1101], ["Ga", 0.8333, 0.6667, 0.1101], ["Ga", 0.8333, 0.1667, 0.1101], ["N", 0.1667, 0.6667, 0.1237], ["N", 0.3333, 1.0, 0.1237], ["N", 0.1667, 0.1667, 0.1237], ["N", 0.3333, 0.5, 0.1237], ["N", 0.5, 0.8333, 0.1237], ["N", 0.5, 0.3333, 0.1237], ["N", 0.6667, 0.6667, 0.1237], ["N", 0.8333, 1.0, 0.1237], ["N", 0.6667, 0.1667, 0.1237], ["N", 0.8333, 0.5, 0.1237], ["N", 0.0, 0.8333, 0.1237], ["N", 1.0, 0.3333, 0.1237], ["Ga", 0.1667, 0.6667, 0.1652], ["Ga", 0.3333, 1.0, 0.1652], ["Ga", 0.1667, 0.1667, 0.1652], ["Ga", 0.3333, 0.5, 0.1652], ["Ga", 0.5, 0.8333, 0.1652], ["Ga", 0.5, 0.3333, 0.1652], ["Ga", 0.6667, 0.6667, 0.1652], ["Ga", 0.8333, 1.0, 0.1652], ["Ga", 0.6667, 0.1667, 0.1652], ["Ga", 0.8333, 0.5, 0.1652], ["Ga", 0.0, 0.8333, 0.1652], ["Ga", 1.0, 0.3333, 0.1652], ["N", 0.0, 0.5, 0.1788], ["N", 0.1667, 0.8333, 0.1788], ["N", 0.0, 0.0, 0.1788], ["N", 0.1667, 0.3333, 0.1788], ["N", 0.3333, 0.6667, 0.1788], ["N", 0.3333, 0.1667, 0.1788], ["N", 0.5, 0.5, 0.1788], ["N", 0.6667, 0.8333, 0.1788], ["N", 0.5, 0.0, 0.1788], ["N", 0.6667, 0.3333, 0.1788], ["N", 0.8333, 0.6667, 0.1788], ["N", 0.8333, 0.1667, 0.1788], ["Ga", 0.0, 0.5, 0.2203], ["Ga", 0.1667, 0.8333, 0.2203], ["Ga", 0.0, 0.0, 0.2203], ["Ga", 0.1667, 0.3333, 0.2203], ["Ga", 0.3333, 0.6667, 0.2203], ["Ga", 0.3333, 0.1667, 0.2203], ["Ga", 0.5, 0.5, 0.2203], ["Ga", 0.6667, 0.8333, 0.2203], ["Ga", 0.5, 0.0, 0.2203], ["Ga", 0.6667, 0.3333, 0.2203], ["Ga", 0.8333, 0.6667, 0.2203], ["Ga", 0.8333, 0.1667, 0.2203], ["N", 0.1667, 0.6667, 0.2339], ["N", 0.3333, 1.0, 0.2339], ["N", 0.1667, 0.1667, 0.2339], ["N", 0.3333, 0.5, 0.2339], ["N", 0.5, 0.8333, 0.2339], ["N", 0.5, 0.3333, 0.2339], ["N", 0.6667, 0.6667, 0.2339], ["N", 0.8333, 1.0, 0.2339], ["N", 0.6667, 0.1667, 0.2339], ["N", 0.8333, 0.5, 0.2339], ["N", 0.0, 0.8333, 0.2339], ["N", 1.0, 0.3333, 0.2339], ["H", 0.3333, 1.0, 0.2555], ["H", 0.1667, 0.1667, 0.2555], ["H", 0.3333, 0.5, 0.2555], ["H", 0.5, 0.8333, 0.2555], ["H", 0.6667, 0.6667, 0.2555], ["H", 0.6667, 0.1667, 0.2555], ["H", 0.8333, 0.5, 0.2555], ["H", 0.0, 0.8333, 0.2555], ["H", 1.0, 0.3333, 0.2555], ["O", 0.136, 0.7812, 0.6347], ["Zr", 0.8537, 0.9158, 0.6617], ["O", 0.762, 0.7736, 0.9162], ["O", 0.0251, 0.8415, 0.9211], ["O", 0.9297, 0.7211, 0.825], ["O", 0.0615, 0.9793, 0.7948], ["O", 0.1599, 0.5885, 0.911], ["O", 0.0524, 0.4234, 0.6821], ["O", 0.8919, 0.5445, 0.7856], ["O", 0.0601, 0.427, 0.7885], ["O", 0.6991, 0.7014, 0.6792], ["O", 0.5875, 0.2906, 0.7864], ["O", 0.8327, 0.748, 0.7742], ["Si", 0.4281, 0.3793, 0.9279], ["O", 0.6508, 0.8206, 0.8585], ["Zr", 0.4774, 0.0871, 0.8412], ["O", 0.0534, 0.7061, 0.8707], ["Zr", 0.3933, 0.4217, 0.7233], ["Zr", 0.5954, 0.2553, 0.7449], ["O", 0.0039, 0.1467, 0.7714], ["O", 0.3599, 0.6872, 0.9625], ["O", 0.5572, 0.3147, 0.8419], ["O", 0.1864, 0.5251, 0.8507], ["O", 0.9188, 0.1037, 0.6822], ["Zr", 0.0013, 0.2703, 0.6554], ["Zr", 0.9293, 0.5421, 0.71], ["Si", 0.6721, 0.1737, 0.6467], ["O", 0.4476, 0.4561, 0.9588], ["O", 0.3509, 0.2218, 0.6347], ["O", 0.4762, 0.6909, 0.917], ["O", 0.9437, 0.3034, 0.8871], ["Si", 0.8001, 0.1659, 0.8794], ["Si", 0.8284, 0.64, 0.7965], ["O", 0.0307, 0.5238, 0.7443], ["O", 0.3726, 0.6667, 0.8059], ["Si", 0.9916, 0.75, 0.6522], ["O", 0.7581, 0.6149, 0.8702], ["O", 0.4152, 0.7838, 0.7325], ["Zr", 0.7464, 0.0594, 0.7099], ["O", 0.3546, 0.6416, 0.6846], ["Si", 0.8361, 0.5036, 0.9475], ["O", 0.7655, 0.9255, 0.8082], ["Zr", 0.1686, 0.6146, 0.6593], ["O", 0.8253, 0.0871, 0.8535], ["Si", 0.2926, 0.6562, 0.7153], ["O", 0.6433, 0.8965, 0.6809], ["O", 0.5871, 0.162, 0.9265], ["Zr", 0.1453, 0.9197, 0.8254], ["Si", 0.5543, 0.3779, 0.8103], ["O", 0.4439, 0.1108, 0.9732], ["Zr", 0.6088, 0.6726, 0.8858], ["O", 0.1092, 0.9639, 0.8628], ["Zr", 0.8561, 0.9419, 0.7721], ["O", 0.6787, 0.5401, 0.81], ["O", 0.43, 0.9055, 0.78], ["Zr", 0.533, 0.7181, 0.6601], ["O", 0.8936, 0.2245, 0.7301], ["O", 0.5798, 0.5969, 0.7268], ["O", 0.1467, 0.3838, 0.9634], ["O", 0.7444, 0.0656, 0.9074], ["Si", 0.3244, 0.7793, 0.8015], ["O", 0.3176, 0.1035, 0.8155], ["O", 0.977, 0.0519, 0.6314], ["O", 0.0493, 0.4695, 0.63], ["Zr", 0.2076, 0.1965, 0.7931], ["Si", 0.4281, 0.1035, 0.9383], ["O", 0.3506, 0.6889, 0.6336], ["Si", 0.5159, 0.7754, 0.9467], ["O", 0.3437, 0.3685, 0.682], ["O", 0.9276, 0.9304, 0.9616], ["O", 0.5634, 0.4498, 0.9065], ["O", 0.3726, 0.025, 0.8747], ["O", 0.708, 0.1739, 0.6798], ["Si", 0.0388, 0.5537, 0.7782], ["O", 0.8631, 0.4771, 0.8543], ["O", 0.8644, 0.7243, 0.6314], ["Zr", 0.2552, 0.5144, 0.9339], ["O", 0.171, 0.6837, 0.7028], ["Si", 0.3466, 0.3529, 0.6481], ["O", 0.674, 0.3125, 0.6347], ["O", 0.9661, 0.608, 0.6679], ["O", 0.3008, 0.8617, 0.8277], ["O", 0.4733, 0.5046, 0.6352], ["Zr", 0.0682, 0.3353, 0.7517], ["Si", 0.5161, 0.9176, 0.7518], ["O", 0.005, 0.8724, 0.6724], ["O", 0.83, 0.4768, 0.9135], ["O", 0.2546, 0.5093, 0.7306], ["O", 0.8442, 0.6598, 0.9577], ["O", 0.5554, 0.0598, 0.7334], ["Si", 0.7028, 0.9515, 0.8371], ["O", 0.3092, 0.952, 0.929], ["Si", 0.735, 0.7103, 0.7138], ["O", 0.5546, 0.9377, 0.9478], ["Zr", 0.323, 0.4913, 0.8298], ["O", 0.8196, 0.1858, 0.6315], ["O", 0.3052, 0.3926, 0.9125], ["O", 0.5822, 0.9905, 0.8305], ["Zr", 0.179, 0.8925, 0.8944], ["O", 0.1697, 0.2888, 0.822], ["O", 0.7529, 0.3798, 0.7224], ["O", 0.5415, 0.032, 0.6341], ["Zr", 0.6815, 0.3916, 0.8819], ["O", 0.9759, 0.5187, 0.9615], ["O", 0.6807, 0.8301, 0.6309], ["Zr", 0.0485, 0.502, 0.8772], ["O", 0.1652, 0.7075, 0.7871], ["O", 0.246, 0.3075, 0.7542], ["Si", 0.886, 0.81, 0.938], ["O", 0.7915, 0.1656, 0.9606], ["O", 0.8492, 0.6592, 0.7179], ["Si", 0.8998, 0.6396, 0.8557], ["O", 0.4504, 0.2806, 0.7297], ["O", 0.6781, 0.2072, 0.8712], ["O", 0.4148, 0.3834, 0.8026], ["O", 0.3792, 0.2154, 0.9311], ["O", 0.1963, 0.3392, 0.6353], ["O", 0.6742, 0.9463, 0.7539], ["O", 0.6923, 0.3914, 0.9626], ["Si", 0.68, 0.0892, 0.9359], ["O", 0.4596, 0.5342, 0.8592], ["O", 0.8105, 0.8765, 0.7228], ["O", 0.6298, 0.7641, 0.9652]]}, "structure_after_r2scan": {"lattice_angstrom": [[9.567, 5.524, 0.0], [-9.567, 5.524, 0.0], [0.0, 0.0, 47.161]], "sites_fractional": [["Ga", 0.0057, 0.4969, 0.5942], ["Ga", 0.1666, 0.8313, 0.5957], ["Ga", 0.0019, 0.0087, 0.595], ["Ga", 0.1731, 0.3363, 0.5939], ["Ga", 0.3373, 0.671, 0.5947], ["Ga", 0.339, 0.1734, 0.597], ["Ga", 0.5033, 0.5035, 0.5953], ["Ga", 0.671, 0.8362, 0.5929], ["Ga", 0.5057, 0.0038, 0.5961], ["Ga", 0.6698, 0.3342, 0.5963], ["Ga", 0.8384, 0.6728, 0.5942], ["Ga", 0.8312, 0.1658, 0.592], ["N", 0.1695, 0.6683, 0.581], ["N", 0.3349, 0.0021, 0.5841], ["N", 0.1728, 0.1701, 0.5813], ["N", 0.3369, 0.5038, 0.5812], ["N", 0.5031, 0.837, 0.5812], ["N", 0.5057, 0.3382, 0.582], ["N", 0.6688, 0.6663, 0.5811], ["N", 0.8341, 0.0017, 0.5797], ["N", 0.6672, 0.1695, 0.5799], ["N", 0.8388, 0.5028, 0.5828], ["N", 0.0062, 0.8418, 0.5814], ["N", 0.0035, 0.3294, 0.5803], ["Ga", 0.1673, 0.6672, 0.5399], ["Ga", 0.3336, 0.0007, 0.5412], ["Ga", 0.1677, 0.1669, 0.5401], ["Ga", 0.3339, 0.5007, 0.5399], ["Ga", 0.5002, 0.8343, 0.54], ["Ga", 0.5009, 0.3339, 0.5406], ["Ga", 0.6665, 0.6659, 0.5398], ["Ga", 0.8337, 0.0002, 0.5391], ["Ga", 0.6661, 0.167, 0.5395], ["Ga", 0.8335, 0.4998, 0.5406], ["Ga", 0.0015, 0.8352, 0.5401], ["Ga", 0.0008, 0.3327, 0.5393], ["N", 0.0, 0.5, 0.5263], ["N", 0.1667, 0.8333, 0.5263], ["N", 0.0, 0.0, 0.5263], ["N", 0.1667, 0.3333, 0.5263], ["N", 0.3333, 0.6667, 0.5263], ["N", 0.3333, 0.1667, 0.5263], ["N", 0.5, 0.5, 0.5263], ["N", 0.6667, 0.8333, 0.5263], ["N", 0.5, 0.0, 0.5263], ["N", 0.6667, 0.3333, 0.5263], ["N", 0.8333, 0.6667, 0.5263], ["N", 0.8333, 0.1667, 0.5263], ["Ga", 0.0, 0.5, 0.4848], ["Ga", 0.1667, 0.8333, 0.4848], ["Ga", 0.0, 0.0, 0.4848], ["Ga", 0.1667, 0.3333, 0.4848], ["Ga", 0.3333, 0.6667, 0.4848], ["Ga", 0.3333, 0.1667, 0.4848], ["Ga", 0.5, 0.5, 0.4848], ["Ga", 0.6667, 0.8333, 0.4848], ["Ga", 0.5, 0.0, 0.4848], ["Ga", 0.6667, 0.3333, 0.4848], ["Ga", 0.8333, 0.6667, 0.4848], ["Ga", 0.8333, 0.1667, 0.4848], ["N", 0.1667, 0.6667, 0.4712], ["N", 0.3333, 1.0, 0.4712], ["N", 0.1667, 0.1667, 0.4712], ["N", 0.3333, 0.5, 0.4712], ["N", 0.5, 0.8333, 0.4712], ["N", 0.5, 0.3333, 0.4712], ["N", 0.6667, 0.6667, 0.4712], ["N", 0.8333, 1.0, 0.4712], ["N", 0.6667, 0.1667, 0.4712], ["N", 0.8333, 0.5, 0.4712], ["N", 0.0, 0.8333, 0.4712], ["N", 1.0, 0.3333, 0.4712], ["Ga", 0.1667, 0.6667, 0.4297], ["Ga", 0.3333, 1.0, 0.4297], ["Ga", 0.1667, 0.1667, 0.4297], ["Ga", 0.3333, 0.5, 0.4297], ["Ga", 0.5, 0.8333, 0.4297], ["Ga", 0.5, 0.3333, 0.4297], ["Ga", 0.6667, 0.6667, 0.4297], ["Ga", 0.8333, 1.0, 0.4297], ["Ga", 0.6667, 0.1667, 0.4297], ["Ga", 0.8333, 0.5, 0.4297], ["Ga", 0.0, 0.8333, 0.4297], ["Ga", 1.0, 0.3333, 0.4297], ["N", 0.0, 0.5, 0.4161], ["N", 0.1667, 0.8333, 0.4161], ["N", 0.0, 0.0, 0.4161], ["N", 0.1667, 0.3333, 0.4161], ["N", 0.3333, 0.6667, 0.4161], ["N", 0.3333, 0.1667, 0.4161], ["N", 0.5, 0.5, 0.4161], ["N", 0.6667, 0.8333, 0.4161], ["N", 0.5, 0.0, 0.4161], ["N", 0.6667, 0.3333, 0.4161], ["N", 0.8333, 0.6667, 0.4161], ["N", 0.8333, 0.1667, 0.4161], ["Ga", 0.0, 0.5, 0.3746], ["Ga", 0.1667, 0.8333, 0.3746], ["Ga", 0.0, 0.0, 0.3746], ["Ga", 0.1667, 0.3333, 0.3746], ["Ga", 0.3333, 0.6667, 0.3746], ["Ga", 0.3333, 0.1667, 0.3746], ["Ga", 0.5, 0.5, 0.3746], ["Ga", 0.6667, 0.8333, 0.3746], ["Ga", 0.5, 0.0, 0.3746], ["Ga", 0.6667, 0.3333, 0.3746], ["Ga", 0.8333, 0.6667, 0.3746], ["Ga", 0.8333, 0.1667, 0.3746], ["N", 0.1667, 0.6667, 0.3611], ["N", 0.3333, 1.0, 0.3611], ["N", 0.1667, 0.1667, 0.3611], ["N", 0.3333, 0.5, 0.3611], ["N", 0.5, 0.8333, 0.3611], ["N", 0.5, 0.3333, 0.3611], ["N", 0.6667, 0.6667, 0.3611], ["N", 0.8333, 1.0, 0.3611], ["N", 0.6667, 0.1667, 0.3611], ["N", 0.8333, 0.5, 0.3611], ["N", 0.0, 0.8333, 0.3611], ["N", 1.0, 0.3333, 0.3611], ["H", 0.3333, 1.0, 0.3394], ["H", 0.1667, 0.1667, 0.3394], ["H", 0.3333, 0.5, 0.3394], ["H", 0.5, 0.8333, 0.3394], ["H", 0.6667, 0.6667, 0.3394], ["H", 0.6667, 0.1667, 0.3394], ["H", 0.8333, 0.5, 0.3394], ["H", 0.0, 0.8333, 0.3394], ["H", 1.0, 0.3333, 0.3394], ["Ga", 0.9945, 0.4928, 0.9988], ["Ga", 0.1602, 0.8252, 0.0074], ["Ga", 0.9911, 0.9933, 0.9974], ["Ga", 0.164, 0.3362, 0.9986], ["Ga", 0.3363, 0.6676, 0.0016], ["Ga", 0.3402, 0.1603, 0.001], ["Ga", 0.4959, 0.4959, 0.9967], ["Ga", 0.6659, 0.8296, 0.0013], ["Ga", 0.4941, 0.0074, 0.0009], ["Ga", 0.6659, 0.3362, 0.9993], ["Ga", 0.8294, 0.6615, 0.9994], ["Ga", 0.8262, 0.1649, 0.9986], ["N", 0.1642, 0.6597, 0.0133], ["N", 0.3229, 0.9898, 0.0169], ["N", 0.1662, 0.1626, 0.0095], ["N", 0.3348, 0.5001, 0.0136], ["N", 0.4999, 0.8404, 0.0136], ["N", 0.4976, 0.3331, 0.0133], ["N", 0.664, 0.6589, 0.0135], ["N", 0.8309, 0.0003, 0.0131], ["N", 0.6631, 0.1687, 0.0138], ["N", 0.8339, 0.5011, 0.0145], ["N", 0.995, 0.8296, 0.0133], ["N", 0.9933, 0.3279, 0.0135], ["Ga", 0.166, 0.6634, 0.0556], ["Ga", 0.3336, 1.0, 0.0572], ["Ga", 0.1664, 0.1663, 0.0535], ["Ga", 0.3344, 0.4993, 0.0546], ["Ga", 0.5005, 0.835, 0.055], ["Ga", 0.5009, 0.3349, 0.0545], ["Ga", 0.6657, 0.6641, 0.0546], ["Ga", 0.8329, 0.001, 0.0545], ["Ga", 0.6672, 0.1679, 0.0548], ["Ga", 0.8334, 0.5002, 0.0549], ["Ga", 0.9971, 0.8328, 0.0554], ["Ga", 0.9985, 0.3324, 0.0545], ["N", 0.0, 0.5, 0.0686], ["N", 0.1667, 0.8333, 0.0686], ["N", 0.0, 0.0, 0.0686], ["N", 0.1667, 0.3333, 0.0686], ["N", 0.3333, 0.6667, 0.0686], ["N", 0.3333, 0.1667, 0.0686], ["N", 0.5, 0.5, 0.0686], ["N", 0.6667, 0.8333, 0.0686], ["N", 0.5, 0.0, 0.0686], ["N", 0.6667, 0.3333, 0.0686], ["N", 0.8333, 0.6667, 0.0686], ["N", 0.8333, 0.1667, 0.0686], ["Ga", 0.0, 0.5, 0.1101], ["Ga", 0.1667, 0.8333, 0.1101], ["Ga", 0.0, 0.0, 0.1101], ["Ga", 0.1667, 0.3333, 0.1101], ["Ga", 0.3333, 0.6667, 0.1101], ["Ga", 0.3333, 0.1667, 0.1101], ["Ga", 0.5, 0.5, 0.1101], ["Ga", 0.6667, 0.8333, 0.1101], ["Ga", 0.5, 0.0, 0.1101], ["Ga", 0.6667, 0.3333, 0.1101], ["Ga", 0.8333, 0.6667, 0.1101], ["Ga", 0.8333, 0.1667, 0.1101], ["N", 0.1667, 0.6667, 0.1237], ["N", 0.3333, 1.0, 0.1237], ["N", 0.1667, 0.1667, 0.1237], ["N", 0.3333, 0.5, 0.1237], ["N", 0.5, 0.8333, 0.1237], ["N", 0.5, 0.3333, 0.1237], ["N", 0.6667, 0.6667, 0.1237], ["N", 0.8333, 1.0, 0.1237], ["N", 0.6667, 0.1667, 0.1237], ["N", 0.8333, 0.5, 0.1237], ["N", 0.0, 0.8333, 0.1237], ["N", 1.0, 0.3333, 0.1237], ["Ga", 0.1667, 0.6667, 0.1652], ["Ga", 0.3333, 1.0, 0.1652], ["Ga", 0.1667, 0.1667, 0.1652], ["Ga", 0.3333, 0.5, 0.1652], ["Ga", 0.5, 0.8333, 0.1652], ["Ga", 0.5, 0.3333, 0.1652], ["Ga", 0.6667, 0.6667, 0.1652], ["Ga", 0.8333, 1.0, 0.1652], ["Ga", 0.6667, 0.1667, 0.1652], ["Ga", 0.8333, 0.5, 0.1652], ["Ga", 0.0, 0.8333, 0.1652], ["Ga", 1.0, 0.3333, 0.1652], ["N", 0.0, 0.5, 0.1788], ["N", 0.1667, 0.8333, 0.1788], ["N", 0.0, 0.0, 0.1788], ["N", 0.1667, 0.3333, 0.1788], ["N", 0.3333, 0.6667, 0.1788], ["N", 0.3333, 0.1667, 0.1788], ["N", 0.5, 0.5, 0.1788], ["N", 0.6667, 0.8333, 0.1788], ["N", 0.5, 0.0, 0.1788], ["N", 0.6667, 0.3333, 0.1788], ["N", 0.8333, 0.6667, 0.1788], ["N", 0.8333, 0.1667, 0.1788], ["Ga", 0.0, 0.5, 0.2203], ["Ga", 0.1667, 0.8333, 0.2203], ["Ga", 0.0, 0.0, 0.2203], ["Ga", 0.1667, 0.3333, 0.2203], ["Ga", 0.3333, 0.6667, 0.2203], ["Ga", 0.3333, 0.1667, 0.2203], ["Ga", 0.5, 0.5, 0.2203], ["Ga", 0.6667, 0.8333, 0.2203], ["Ga", 0.5, 0.0, 0.2203], ["Ga", 0.6667, 0.3333, 0.2203], ["Ga", 0.8333, 0.6667, 0.2203], ["Ga", 0.8333, 0.1667, 0.2203], ["N", 0.1667, 0.6667, 0.2339], ["N", 0.3333, 1.0, 0.2339], ["N", 0.1667, 0.1667, 0.2339], ["N", 0.3333, 0.5, 0.2339], ["N", 0.5, 0.8333, 0.2339], ["N", 0.5, 0.3333, 0.2339], ["N", 0.6667, 0.6667, 0.2339], ["N", 0.8333, 1.0, 0.2339], ["N", 0.6667, 0.1667, 0.2339], ["N", 0.8333, 0.5, 0.2339], ["N", 0.0, 0.8333, 0.2339], ["N", 1.0, 0.3333, 0.2339], ["H", 0.3333, 1.0, 0.2555], ["H", 0.1667, 0.1667, 0.2555], ["H", 0.3333, 0.5, 0.2555], ["H", 0.5, 0.8333, 0.2555], ["H", 0.6667, 0.6667, 0.2555], ["H", 0.6667, 0.1667, 0.2555], ["H", 0.8333, 0.5, 0.2555], ["H", 0.0, 0.8333, 0.2555], ["H", 1.0, 0.3333, 0.2555], ["O", 0.1349, 0.7785, 0.6349], ["Zr", 0.8542, 0.9139, 0.662], ["O", 0.7611, 0.7767, 0.9167], ["O", 0.0262, 0.8471, 0.9211], ["O", 0.9318, 0.7264, 0.8254], ["O", 0.0632, 0.9823, 0.7948], ["O", 0.1637, 0.5931, 0.9111], ["O", 0.0607, 0.4207, 0.6821], ["O", 0.8945, 0.5479, 0.7864], ["O", 0.0641, 0.4303, 0.7892], ["O", 0.6992, 0.7013, 0.6797], ["O", 0.5886, 0.2931, 0.7871], ["O", 0.8338, 0.7516, 0.7747], ["Si", 0.4291, 0.3812, 0.9277], ["O", 0.6537, 0.8268, 0.8591], ["Zr", 0.4781, 0.0906, 0.8414], ["O", 0.0531, 0.71, 0.8714], ["Zr", 0.3936, 0.422, 0.7234], ["Zr", 0.598, 0.2569, 0.7455], ["O", 0.0053, 0.1511, 0.773], ["O", 0.3594, 0.69, 0.9625], ["O", 0.5572, 0.3188, 0.8422], ["O", 0.1849, 0.5288, 0.8508], ["O", 0.9153, 0.1019, 0.6819], ["Zr", 0.003, 0.2687, 0.6551], ["Zr", 0.9299, 0.546, 0.711], ["Si", 0.6709, 0.171, 0.6467], ["O", 0.4481, 0.4579, 0.9586], ["O", 0.3515, 0.2208, 0.6348], ["O", 0.4763, 0.6943, 0.9171], ["O", 0.9433, 0.3081, 0.888], ["Si", 0.8008, 0.1704, 0.8797], ["Si", 0.8308, 0.6439, 0.7969], ["O", 0.0314, 0.5249, 0.745], ["O", 0.3739, 0.672, 0.8067], ["Si", 0.9908, 0.7462, 0.6525], ["O", 0.7592, 0.6198, 0.8705], ["O", 0.4125, 0.7849, 0.7335], ["Zr", 0.745, 0.059, 0.7098], ["O", 0.3565, 0.6437, 0.6853], ["Si", 0.8363, 0.5063, 0.9472], ["O", 0.7676, 0.9302, 0.8087], ["Zr", 0.169, 0.6121, 0.6596], ["O", 0.8274, 0.0928, 0.8538], ["Si", 0.293, 0.657, 0.716], ["O", 0.6396, 0.8934, 0.6816], ["O", 0.5882, 0.1644, 0.9269], ["Zr", 0.1464, 0.9241, 0.8252], ["Si", 0.5553, 0.3822, 0.8105], ["O", 0.4448, 0.1135, 0.9733], ["Zr", 0.6098, 0.6767, 0.8857], ["O", 0.112, 0.9687, 0.8629], ["Zr", 0.8574, 0.9459, 0.7724], ["O", 0.6809, 0.5439, 0.8104], ["O", 0.4312, 0.9104, 0.7806], ["Zr", 0.5322, 0.7174, 0.6603], ["O", 0.8933, 0.2217, 0.7306], ["O", 0.5789, 0.5997, 0.7275], ["O", 0.1482, 0.3874, 0.9635], ["O", 0.7445, 0.0683, 0.9075], ["Si", 0.3252, 0.7839, 0.802], ["O", 0.3193, 0.1082, 0.816], ["O", 0.979, 0.0492, 0.6317], ["O", 0.0469, 0.4677, 0.6305], ["Zr", 0.2093, 0.2004, 0.7933], ["Si", 0.4289, 0.1059, 0.9384], ["O", 0.3494, 0.6841, 0.6338], ["Si", 0.5155, 0.7777, 0.9468], ["O", 0.3452, 0.3681, 0.6821], ["O", 0.9263, 0.9318, 0.962], ["O", 0.5646, 0.4523, 0.9066], ["O", 0.3759, 0.031, 0.8754], ["O", 0.7039, 0.1715, 0.6799], ["Si", 0.0409, 0.556, 0.7789], ["O", 0.8638, 0.4822, 0.8543], ["O", 0.8625, 0.7178, 0.6319], ["Zr", 0.2571, 0.5168, 0.9336], ["O", 0.1699, 0.6818, 0.7032], ["Si", 0.3481, 0.3525, 0.6481], ["O", 0.6706, 0.3084, 0.6346], ["O", 0.9668, 0.6058, 0.6687], ["O", 0.3014, 0.8658, 0.8283], ["O", 0.4748, 0.5041, 0.6353], ["Zr", 0.0678, 0.3359, 0.7521], ["Si", 0.516, 0.9195, 0.7523], ["O", 0.0034, 0.8683, 0.6728], ["O", 0.8313, 0.481, 0.9133], ["O", 0.2554, 0.5105, 0.7312], ["O", 0.8456, 0.6627, 0.9576], ["O", 0.5559, 0.0612, 0.7336], ["Si", 0.7049, 0.9568, 0.8374], ["O", 0.3102, 0.9537, 0.9295], ["Si", 0.7337, 0.7117, 0.7144], ["O", 0.5563, 0.9408, 0.9486], ["Zr", 0.3219, 0.4943, 0.83], ["O", 0.8188, 0.1839, 0.6316], ["O", 0.3059, 0.3941, 0.9122], ["O", 0.5833, 0.994, 0.831], ["Zr", 0.181, 0.8985, 0.8945], ["O", 0.1718, 0.2912, 0.8229], ["O", 0.7566, 0.3806, 0.7231], ["O", 0.5411, 0.0282, 0.6342], ["Zr", 0.682, 0.3959, 0.8814], ["O", 0.9752, 0.5197, 0.9615], ["O", 0.6826, 0.8299, 0.6314], ["Zr", 0.0485, 0.5067, 0.8776], ["O", 0.1664, 0.7109, 0.7875], ["O", 0.2449, 0.3069, 0.754], ["Si", 0.8864, 0.8132, 0.938], ["O", 0.7933, 0.168, 0.9608], ["O", 0.8478, 0.6606, 0.7192], ["Si", 0.901, 0.6449, 0.8559], ["O", 0.454, 0.2847, 0.7308], ["O", 0.6796, 0.2121, 0.8716], ["O", 0.4168, 0.389, 0.8026], ["O", 0.3793, 0.2171, 0.9311], ["O", 0.1976, 0.3381, 0.6353], ["O", 0.673, 0.9456, 0.7543], ["O", 0.6926, 0.3946, 0.9626], ["Si", 0.6811, 0.0917, 0.9362], ["O", 0.4598, 0.5385, 0.8596], ["O", 0.8107, 0.8783, 0.723], ["O", 0.6272, 0.763, 0.9655]]}, "definitions": "The barrier for holes is the channel's valence edge less the insulator's, and that for electrons is the insulator's conduction edge less the channel's. By our own rule, the glass's valence edge passes over one filled level for every 20 anions, which in oxides usually puts it 0.2 to 0.7 eV under the highest, and with nitrogen can put it further. Its conduction edge passes over up to as many empty levels that are spread over fewer than ten atoms.", "run_times": ["r²SCAN and HSE06 on the channel's crystal (4 atoms): 11 s on 16 vCPUs (Intel Xeon).", "melt, quench and vibrations of the glass with PET-MAD, 6 runs (108 atoms): 3,154 to 3,234 s each on 4 vCPUs (AMD EPYC).", "r²SCAN relaxation of the glass in the DFT code, 6 runs (108 atoms): 109 to 678 s each on 16 vCPUs (AMD EPYC, Intel Xeon).", "levels of the glass in the DFT code, once with HSE06 and twice with dielectric-dependent PBE0, 6 runs (108 atoms): 219 to 726 s each on 16 vCPUs (AMD EPYC, Intel Xeon).", "melt and quench of the insulator on the channel with PET-MAD, 10 runs (291 atoms): 801 to 1,720 s each on 16 vCPUs (AMD EPYC, Intel Xeon).", "r²SCAN relaxation of the stack in the DFT code, 10 runs (381 atoms): 300 to 501 s each on 16 vCPUs (AMD EPYC, Intel Xeon)."]}